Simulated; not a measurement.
{"formula": "CaSn3Te4", "space_group": "Cmmm", "property": "orbital make-up of the electronic states", "method": {"name": "r²SCAN+rVV10, with Löwdin's projections of the states", "program": "our DFT code", "known_error": "In our tests on 61 crystals, our DFT code and VASP agreed within 0.05 eV on a centre and 1 point on a share nine times in ten, but another choice of orbitals often changes a share by 10 to 60% of itself, and typically moves a centre by 0.1 eV, or by 0.3 for an early metal's d and 0.7 for a metal's p."}, "notes": ["Our DFT code projects the states on free atoms' orbitals, made orthogonal by Löwdin's method, and our own script averages over energy, so counts and shares are approximate.", "A shell's centre is the mean energy of the middle 80% of its filled states, over all its element's atoms, and its marks are the means around their 10% and 90% points. Its count includes its share of the bonds, so a formally empty shell has one too.", "Energies are from the valence-band top, and states are counted down to −17 eV. A shell may have gaps between its marks, so its centre is a mean and needn't be a level. Weight in a distant band can pull a mark far out, and the centre too.", "The shares of the highest filled and the lowest empty state are means over any states that are degenerate with them. Those within 0.3 eV can differ, since a flatter band nearby can outweigh that state.", "The rest of the states lies in shells that aren't named, such as most elements' outer s, or in no orbital, as between the atoms. Most metals' empty p shells aren't projected on, so their neighbours' counts and shares take in part of that weight.", "The empty d shell of Ca is projected on for the shares, and not for the counts.", "The d shell of Ca is wide enough to take in part of the neighbours' states, so its weight in the filled states can be too high.", "These states are calculated without spin–orbit coupling, which would split Sn 5p and Te 5p, and could mix or swap the make-up of the band edges.", "The remaining notes are on the crystal's structure and ground state.", "With spin–orbit coupling a gap in r²SCAN+rVV10 is usually too narrow, so it needn't be nearer the real one than the gap without."], "caution": "Some of these results are doubtful; see the notes after them.", "values": {"filled_shells": {"Sn 5s": {"electrons_per_atom": 1.9, "centre_eV": -6.53, "lower_mark_eV": -9.5, "upper_mark_eV": -1.3}, "Sn 5p": {"electrons_per_atom": 1.9, "centre_eV": null, "lower_mark_eV": null, "upper_mark_eV": -1.9}, "Te 5s": {"electrons_per_atom": 1.8, "centre_eV": -11.69, "lower_mark_eV": -12.4, "upper_mark_eV": -8.8}, "Te 5p": {"electrons_per_atom": 4.6, "centre_eV": -3.03, "lower_mark_eV": -5.9, "upper_mark_eV": -1.4}}, "shares_within_0.3_eV_of_the_valence_band_top_percent": {"Te 5p": 42, "Sn 5s": 31, "Sn 5p": 14, "Ca 3d": 9, "Te 5s": 2, "the rest": 2}, "shares_within_0.3_eV_of_the_conduction_band_bottom_percent": {"Sn 5p": 79, "Te 5s": 11, "Te 5p": 4, "Sn 5s": 1, "the rest": 4}, "shares_of_the_highest_filled_state_percent": {"Te 5p": 49, "Sn 5s": 37, "Ca 3d": 11, "the rest": 2}, "shares_of_the_lowest_empty_state_percent": {"Sn 5p": 77, "Te 5s": 18, "the rest": 4}}, "structure": {"cell": {"a": 9.003, "b": 12.719, "c": 4.484}, "sites": [["Ca", "2a", 0, 0, 0], ["Sn", "2b", 0.5, 0, 0], ["Sn", "4f", 0.25, 0.25, 0.5], ["Te", "4h", 0.2488, 0, 0.5], ["Te", "4i", 0, 0.2494, 0]], "relaxed_in": "r²SCAN+rVV10", "starting_structure": "a calculated one from the Alexandria database"}, "ground_state": {"method": "r²SCAN+rVV10", "program": "our DFT code", "energy_above_hull_meV_per_atom": 30, "magnetic_order": "none"}, "notes_on_the_results": {"notes": ["Part of Sn 5p lies far down, among the s bands, which pull its lower mark down to −11.1 eV, and can pull its centre too, which comes out at −4.29 eV, so neither is given as a value.", "At the valence-band top the band is so light that few k-points lie near it, so the shares within 0.3 eV of it may be off by 10 points.", "The remaining notes are on the crystal's structure and ground state.", "In r²SCAN+rVV10, a gap as narrow as this crystal's is often half the real one, or less."]}, "run_times": {"this_property": ["Our DFT code, r²SCAN+rVV10 single point with density of states, 2 runs (8 atoms, 112 k-points, 832-point k-mesh for the density of states): 19 to 21 s each on 16 vCPUs (AMD EPYC).", "Of these, the runs added for the analysis of the shells (methods run: r²SCAN+rVV10) used 5.1 vCPU-minutes.", "Of these, the runs added for the analysis of the band edges (methods run: r²SCAN+rVV10) used 5.6 vCPU-minutes.", "A calculation may also rest on runs that weren't added for it."]}}